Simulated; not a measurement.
{"formula": "Cs2Tl2CaCl6", "space_group": "C2/m", "property": "effective masses", "method": {"name": "r²SCAN+rVV10 without spin–orbit coupling or phonons, as the bare bands' conductivity masses, averaged over each edge's carriers at 300 K", "program": "The DFT code and BoltzTraP2 26.3.1", "known_error": "Without spin–orbit coupling, masses in compounds of Tl, Pb, Bi, Po or At can be far off, and in our tests on two lead chalcogenides were about four times the measured ones or more."}, "notes": ["A carrier's mass is the harmonic mean over directions.", "The distance to the next band is the least at one k-point, among the states within 0.1 eV of the edge.", "Spin–orbit coupling on its heavy atoms can change the masses markedly.", "Coordinates of k are in the reciprocal axes of the conventional cell.", "The remaining notes are on the crystal's structure and ground state.", "Without spin–orbit coupling, the gap in r²SCAN+rVV10 of a halide of Tl or Pb is typically about 10% too narrow.", "With spin–orbit coupling a gap in r²SCAN+rVV10 is usually too narrow, so it needn't be nearer the real one than the gap without."], "structure": {"cell": {"a": 8.622, "b": 13.536, "c": 7.108, "beta": 111.61}, "sites": [["Cs", "4g", 0, 0.3483, 0], ["Tl", "4h", 0, 0.1805, 0.5], ["Ca", "2a", 0, 0, 0], ["Cl", "4i", 0.1741, 0, 0.7472], ["Cl", "8j", 0.211, 0.144, 0.2307]], "relaxed_in": "r²SCAN+rVV10", "starting_structure": "a calculated one from the Alexandria database"}, "values": {"electron_mass_mₑ": 0.99, "electron_masses_by_direction_mₑ": {"along [101]": 0.73, "along b": 0.86, "at 11° from [10−1]": 2.0}, "electron_density_of_states_mass_mₑ": 1.5, "effective_density_of_conduction_states_at_300_K_per_cm3": 4.6e+19, "conduction_bottom_at": "zone-boundary point k = (0, 0, 0.5)", "distance_to_the_next_conduction_band_eV": 0.55, "hole_mass_mₑ": 2.4, "hole_masses_by_direction_mₑ": {"at 7° from c": 1.2, "along b": 4.2, "at 7° from the normal to the bc plane": 4.4}, "hole_density_of_states_mass_mₑ": 4.9, "effective_density_of_valence_states_at_300_K_per_cm3": 2.7e+20, "valence_top_at": "zone-boundary point k = (0.5, 0.5, 0)", "distance_to_the_next_valence_band_eV": 0.22}, "ground_state": {"method": "r²SCAN+rVV10", "program": "dft", "energy_above_hull_meV_per_atom": 76, "magnetic_order": "none"}, "run_times": {"this_property": ["r²SCAN+rVV10 single point with band energies, 5 runs (11 atoms, 24 k-points): from 11 s (bands at 48 k-points) to 37 s (bands at 320 k-points) on 16 vCPUs (Intel Xeon), summing to 1.8 min.", "BoltzTraP2, band interpolation and Boltzmann transport (11 atoms, 3 bands, 558 irreducible k-points): 6 s on 4 vCPUs (AMD EPYC).", "Together these used 29 vCPU-minutes."]}}